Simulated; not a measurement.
{"formula": "BiGaAl2O6", "space_group": "C2/c", "property": "effective masses", "method": {"name": "r²SCAN without spin–orbit coupling or phonons, as the bare bands' conductivity masses, averaged over each edge's carriers at 300 K", "program": "The DFT code and BoltzTraP2 26.3.1"}, "notes": ["A carrier's mass is the harmonic mean over directions.", "The distance to the next band is the least at one k-point, among the states within 0.1 eV of the edge.", "Spin–orbit coupling on its heavy atoms can change the masses markedly.", "Coordinates of k are in the reciprocal axes of the conventional cell.", "The remaining notes are on the crystal's structure and ground state.", "With spin–orbit coupling a gap in r²SCAN is usually too narrow, so it needn't be nearer the real one than the gap without."], "caution": "Some of these results are doubtful; see the notes after them.", "structure": {"cell": {"a": 8.661, "b": 10.683, "c": 6.055, "beta": 116.12}, "sites": [["Bi", "4e", 0, 0.1044, 0.25], ["Ga", "4e", 0, 0.7965, 0.25], ["Al", "8f", 0.1288, 0.4261, 0.1688], ["O", "8f", 0.1003, 0.2671, 0.059], ["O", "8f", 0.1199, 0.4514, 0.4595], ["O", "8f", 0.1317, 0.0782, 0.6875]], "relaxed_in": "r²SCAN", "starting_structure": "a calculated one from the Alexandria database"}, "values": {"electron_mass_mₑ": 1.5, "electron_masses_by_direction_mₑ": {"at 15° from [101]": 0.82, "at 7° from [10−1]": 1.5, "along b": 6.2}, "electron_density_of_states_mass_mₑ": 3.3, "effective_density_of_conduction_states_at_300_K_per_cm3": 1.5e+20, "conduction_bottom_at": "near k = (0.64, 0.04, −0.11)", "distance_to_the_next_conduction_band_eV": 0.81, "hole_mass_mₑ": 3.9, "hole_masses_by_direction_mₑ": {"at 4° from a": 2.6, "along b": 4.4, "at 4° from the normal to the ab plane": 6.3}, "hole_density_of_states_mass_mₑ": 6.6, "effective_density_of_valence_states_at_300_K_per_cm3": 4.3e+20, "valence_top_at": "near k = (0.07, 1, −0.33)", "distance_to_the_next_valence_band_eV": 0.0}, "ground_state": {"method": "r²SCAN", "program": "dft", "energy_above_hull_meV_per_atom": 112, "magnetic_order": "none"}, "notes_on_the_results": {"notes": ["The remaining notes are on the crystal's structure and ground state.", "Without spin–orbit coupling, a wide gap in r²SCAN of an oxide of Bi is typically within about 10% of the measured edge of absorption."], "on_the_method": {"known_error": "We have no test on bands as narrow as its holes', whose masses depend strongly on the functional, and whose real carriers often hop as small polarons."}}, "run_times": {"this_property": ["r²SCAN single point with band energies, 5 runs (20 atoms, 36 k-points): from 11 s (bands at 72 k-points) to 19 s (bands at 272 k-points) on 16 vCPUs (AMD EPYC), summing to 73 s.", "r²SCAN single point with band energies (20 atoms, 36 k-points, bands at 2 k-points): 9 s on 4 vCPUs (AMD EPYC).", "BoltzTraP2, band interpolation and Boltzmann transport (20 atoms, 5 bands, 564 irreducible k-points): 8 s on 4 vCPUs (AMD EPYC).", "Together these used 21 vCPU-minutes."]}}